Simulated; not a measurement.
{"formula": "Sr2AuGa3", "space_group": "P-6m2", "property": "plasma frequency and Fermi velocity", "method": {"name": "r²SCAN", "program": "The DFT code and BoltzTraP2 26.3.1", "known_error": "In our tests on 28 metals, its plasma frequencies missed the measured ones by 13% in the median and were mostly too high, most of all in the magnets Fe and FeSn, at 1.7 and 2.6 times the measured."}, "notes": ["BoltzTraP2 interpolated the bands from 728 irreducible k-points. The sums over the Fermi surface are at 300 K, without spin–orbit coupling. The plasma frequency is Drude's, unscreened. All electrons are taken to have one mean free path λ, which isn't calculated. Correlations that make electrons heavier are left out.", "These are the figures of the magnetic order that is given, and can change much with that order."], "caution": "The crystal's structure or ground state is in some doubt; see the notes after the results.", "values": {"plasma_frequency_eV": 4.23, "rms_fermi_velocity_1e5_m_per_s": 5.12, "resistivity_times_mean_free_path_1e-16_ohm_m2": 16.6, "lowest_plasma_frequency_eV": 2.76, "highest_plasma_frequency_eV": 4.8, "resistivity_times_mean_free_path_along_best_axis_1e-16_ohm_m2": 13.9, "resistivity_times_mean_free_path_along_worst_axis_1e-16_ohm_m2": 27.6, "spin_polarisation_of_current_percent": -10}, "structure": {"cell": {"a": 4.403, "c": 9.223}, "sites": [["Sr", "2g", 0, 0, 0.2438], ["Au", "1c", "1/3", "2/3", 0], ["Ga", "1d", "1/3", "2/3", 0.5], ["Ga", "1e", "2/3", "1/3", 0], ["Ga", "1f", "2/3", "1/3", 0.5]], "relaxed_in": "r²SCAN", "starting_structure": "a calculated one, made by putting other elements into a structure from the Materials Project or the Crystallography Open Database and relaxing it with the learned potential PET-OMat"}, "ground_state": {"method": "r²SCAN", "program": "dft", "energy_above_hull_meV_per_atom": 31, "magnetic_order": "ferromagnetic", "kind_of_order_is_decided_in_this_method": false}, "notes_on_the_results": {"notes": ["The plasma frequency is 4.80 eV in the ab plane and 2.76 along c, with a root mean square of 4.23.", "The resistivity times λ is 13.9 × 10⁻¹⁶ Ω m² in the ab plane and 27.6 along c, with a harmonic mean of 16.6.", "The mean plasma frequency is 2.83 eV for the majority spin and 3.14 eV for the minority spin, which add in squares. In these sums the two spins have 0.36 and 0.32 states per eV and atom, with root-mean-square velocities of 4.70 and 5.56 × 10⁵ m/s. With one relaxation time, the current's spin polarisation is 10%, in favour of the minority spin.", "The remaining notes are on the crystal's structure and ground state.", "Another structure of this formula, one from Alexandria in space group Pmm2, lies 11 meV per atom below the crystal.", "The magnetic order is undecided, since the lowest states are too close to rank with confidence. DFT often gives a metal weak moments that the real one lacks, so this one's may not be real."]}, "run_times": {"this_property": ["r²SCAN single point with band energies (6 atoms, 726 k-points, bands at 48 k-points, spin-polarised): 63 s on 4 vCPUs (Intel Xeon).", "r²SCAN single point with band energies, 6 runs (6 atoms, 726 k-points, spin-polarised): from 19 s (bands at 728 k-points) to 70 s (bands at 320 k-points) on 16 vCPUs, summing to 4.0 min.", "BoltzTraP2, band interpolation and Boltzmann transport, 4 runs (6 atoms, 11 bands): from 18 s (288 irreducible k-points) to 25 s (728 irreducible k-points) on 4 vCPUs (AMD EPYC), summing to 83 s.", "Together these used 74 vCPU-minutes."]}}